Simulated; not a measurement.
{"formula": "HgGa2Se4", "space_group": "I-4", "property": "the band gap in LAK, TASK, mTASK or HLE17, semilocal stand-ins for a hybrid", "method": {"name": "a meta-GGA made for gaps, starting from the crystal as relaxed in r²SCAN+rVV10", "program": "VASP 6.6.1", "settings": {"functional": "mTASK"}, "run_in": "mTASK", "in_general": "Each meta-GGA is self-consistent on the ground state's structure and magnetic order, without spin–orbit coupling. In our tests against measured gaps, mean errors for s–p semiconductors and wide-gap insulators were: TASK +0.1 and −0.5 eV, mTASK +0.4 and +0.5, LAK −0.2 and −2.4, HLE17 −0.3 and −1.7, and r²SCAN −0.6 and −2.5. All were low for oxides with empty d shells, and TASK averaged −0.7 in oxides and fluorides. VASP gives the levels, and our own scripts find the band edges. Any check in GPAW calls Libxc through a wrapper of our own for LAK and HLE17, and makes some of its PAW files afresh."}, "structure": {"cell": {"a": 5.756, "c": 10.782}, "sites": [["Hg", "2a", 0, 0, 0], ["Ga", "2b", 0, 0, 0.5], ["Ga", "2c", 0, 0.5, 0.25], ["Se", "8g", 0.2227, 0.24, 0.64]], "relaxed_in": "r²SCAN+rVV10", "starting_structure": "a calculated one from the Materials Project"}, "values": {"band_gap_in_mTASK_in_eV": 2.16, "excess_of_the_least_direct_gap_over_the_band_gap_in_mTASK_in_eV": 0}, "notes_on_the_results": {"notes": ["Band gap in mTASK, by VASP, on the structure that r²SCAN+rVV10 gave: 2.16 eV, direct, at Γ.", "Band gap in r²SCAN+rVV10 itself, by our DFT code in the ground state: 1.41 eV, direct, at Γ."]}, "run_times": {"this_calculation": ["VASP, mTASK ground state and band-edge search (7 atoms, 4×4×4 k-mesh): 79 s on 16 vCPUs (AMD EPYC)."]}}